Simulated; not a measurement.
{"formula": "(NH4)2Cu3(PO3F)4", "space_group": "P2_1/c", "property": "electric field gradients and quadrupole couplings", "method": {"name": "r²SCAN+U+rVV10 (U = 3 eV on Cu)", "program": "dft", "known_error": "In our tests on 74 crystals, none a known magnet or with a U, 83 quadrupole couplings lay typically 10% from the measured ones, but small ones can be far off, and in four salts with nearly degenerate d orbitals Fe's Mössbauer splittings were mostly 1.6 to 3 times too large."}, "notes": ["The gradients are for atoms at rest. Vzz is the tensor's principal value of largest size. A coupling is the size of eQVzz/h, for the isotope's tabulated quadrupole moment Q (Stone, IAEA, INDC(NDS)-0833, 2021). A site's number counts its element's sites in the structure's order.", "The gradients are those of the magnetic state, whose order, uneven filling of the orbitals or slight distortion can give a site a gradient or an asymmetry that the structure's symmetry forbids. Where it makes a site's atoms differ, the largest is given. An NQR line leaves out the hyperfine field of that order, which would split it.", "Our tests had no ²H, and no ¹⁴N in a molecule. Where water or a CH₃, NH₃ or NH₄ group turns, a measured coupling is an average, and can be far smaller.", "The remaining notes are on the crystal's structure and ground state.", "In our tests on ten oxides and oxychlorides of divalent Cu, the gap in r²SCAN with a U missed measured ones by 0.4 eV on average, and was from 1.0 too narrow to 0.4 too wide.", "r²SCAN+U+rVV10 can choose the wrong magnetic order, or give one to a crystal that really has none."], "caution": "Some of these results are doubtful; see the notes after them.", "structure": {"cell": {"a": 7.699, "b": 9.467, "c": 9.076, "beta": 95.07}, "sites": [["N", "4e", 0.3737, 0.0409, 0.3225], ["H", "4e", 0.2892, 0.1116, 0.3646], ["H", "4e", 0.3156, 0.0045, 0.2221], ["H", "4e", 0.3827, 0.5428, 0.8944], ["H", "4e", 0.4914, 0.0859, 0.3053], ["Cu", "2a", 0, 0, 0], ["Cu", "4e", 0.117, 0.6411, 0.1802], ["P", "4e", 0.1098, 0.1906, 0.6171], ["P", "4e", 0.3241, 0.678, 0.4804], ["O", "4e", 0.0336, 0.1622, 0.1465], ["O", "4e", 0.057, 0.0806, 0.7219], ["O", "4e", 0.0924, 0.1579, 0.4528], ["O", "4e", 0.2267, 0.565, 0.5595], ["O", "4e", 0.2751, 0.6722, 0.0209], ["O", "4e", 0.3275, 0.6563, 0.3155], ["F", "4e", 0.3131, 0.2087, 0.651], ["F", "4e", 0.4839, 0.1565, 0.952]], "relaxed_in": "r²SCAN+U+rVV10 (U = 3 eV on Cu)", "starting_structure": "a measured one from the Crystallography Open Database"}, "values": {"sites": {"N": {"Vzz_1e21_V_per_m2": -0.76, "asymmetry": 0.72, "isotope": "14N", "quadrupole_coupling_size_MHz": 0.378, "highest_NQR_line_MHz": 0.352}, "H1": {"Vzz_1e21_V_per_m2": 2.83, "asymmetry": 0.03, "isotope": "2H", "quadrupole_coupling_size_MHz": 0.196, "highest_NQR_line_MHz": 0.148}, "H2": {"Vzz_1e21_V_per_m2": 2.52, "asymmetry": 0.01, "isotope": "2H", "quadrupole_coupling_size_MHz": 0.174, "highest_NQR_line_MHz": 0.131}, "H3": {"Vzz_1e21_V_per_m2": 3.05, "asymmetry": 0.02, "isotope": "2H", "quadrupole_coupling_size_MHz": 0.211, "highest_NQR_line_MHz": 0.159}, "H4": {"Vzz_1e21_V_per_m2": 3.02, "asymmetry": 0.02, "isotope": "2H", "quadrupole_coupling_size_MHz": 0.208, "highest_NQR_line_MHz": 0.158}, "Cu1": {"Vzz_1e21_V_per_m2": -14.6, "asymmetry": 0.02, "Vzz_axis": "at 89° to its shortest bond (to O)", "isotope": "63Cu", "quadrupole_coupling_size_MHz": 77.9, "highest_NQR_line_MHz": 39.0}, "Cu2": {"Vzz_1e21_V_per_m2": -20.3, "asymmetry": 0.4, "Vzz_axis": "along b", "isotope": "63Cu", "quadrupole_coupling_size_MHz": 108, "highest_NQR_line_MHz": 55.4}, "P1": {"Vzz_1e21_V_per_m2": 7.13, "asymmetry": 0.63}, "P2": {"Vzz_1e21_V_per_m2": 6.76, "asymmetry": 0.18}, "O1": {"Vzz_1e21_V_per_m2": 8.46, "asymmetry": 0.95, "isotope": "17O", "quadrupole_coupling_size_MHz": 5.24, "highest_NQR_line_MHz": 1.4}, "O2": {"Vzz_1e21_V_per_m2": 7.86, "asymmetry": 0.41, "isotope": "17O", "quadrupole_coupling_size_MHz": 4.87, "highest_NQR_line_MHz": 1.42}, "O3": {"Vzz_1e21_V_per_m2": 9.19, "asymmetry": 0.56, "isotope": "17O", "quadrupole_coupling_size_MHz": 5.69, "highest_NQR_line_MHz": 1.62}, "O4": {"Vzz_1e21_V_per_m2": 9.06, "asymmetry": 0.66, "isotope": "17O", "quadrupole_coupling_size_MHz": 5.61, "highest_NQR_line_MHz": 1.57}, "O5": {"Vzz_1e21_V_per_m2": 8.79, "asymmetry": 0.63, "isotope": "17O", "quadrupole_coupling_size_MHz": 5.44, "highest_NQR_line_MHz": 1.53}, "O6": {"Vzz_1e21_V_per_m2": 9.07, "asymmetry": 0.59, "isotope": "17O", "quadrupole_coupling_size_MHz": 5.61, "highest_NQR_line_MHz": 1.59}, "F1": {"Vzz_1e21_V_per_m2": 16.6, "asymmetry": 0.14}, "F2": {"Vzz_1e21_V_per_m2": 16.8, "asymmetry": 0.0}}}, "ground_state": {"method": "r²SCAN+U+rVV10", "program": "dft", "energy_above_hull_meV_per_atom": 0, "magnetic_order": "antiferromagnetic"}, "notes_on_the_results": {"notes": ["By Löwdin's projections, Cu1's d orbitals hold 9.22 electrons, and dxy + dx²−y² − (dxz + dyz)/2 − dz² is −0.69, with z along the axis of Vzz; Cu2's d orbitals hold 9.21 electrons, and dxy + dx²−y² − (dxz + dyz)/2 − dz² is −0.71, with z along the axis of Vzz. These counts move charge from anions to cations, so they compare only between sites with like neighbours, and to about 0.03 electron. A positive imbalance makes Vzz more positive, but uneven p orbitals, which aren't counted, often outweigh it.", "Where the asymmetry is near 1, Vzz's sign and axis say little.", "The remaining notes are on the crystal's structure and ground state.", "The lowest calculated mixture of competing phases rests on the fitted energy of Cu, with which that metal's compounds are usually off by 0.1 eV for each of its atoms, and seldom by over 0.3. Alloys and other metal-rich compounds of Cu are left out in r²SCAN+U+rVV10, and one of them might lower the mixture.", "The electrons with a U may settle in several states, and this is the lowest that a search found in this cell."]}, "run_times": {"this_property": ["r²SCAN+U+rVV10 single point with electric field gradients (66 atoms, 60 k-points, spin-polarised): 2.8 min on 16 vCPUs (AMD EPYC).", "r²SCAN+U+rVV10 single point (66 atoms, 60 k-points, spin-polarised): 4.2 min on 16 vCPUs (AMD EPYC).", "Together these used 1.9 vCPU-hours."]}}